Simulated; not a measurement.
{"formula": "Ac2UPuN4", "space_group": "P2/m", "property": "magnetic ground state among collinear orders", "method": {"name": "r²SCAN", "program": "dft", "known_error": "On compounds of Ce, Yb and the actinides in our tests, it told rightly whether a magnet has a net moment or is an antiferromagnet in 29 of 41, and gave moments to 30 of 43 that have no magnetic order."}, "notes": ["The moments are spins alone, and a site's is that within a sphere whose radius is about 0.4 of its atom's shortest bond.", "A label such as N1 counts that element's sites, in the structure's order.", "The values with spin–orbit coupling rest on a further run, with no atom moved and the spins started along c. All the others leave it out. A small change in an actinide's spin doesn't show that the coupling matters little.", "A partly filled 5f shell has several states in r²SCAN, and a calculation can end in one that is up to 0.1 eV per atom above the lowest, with another gap and another ranking of the magnetic orders. In our tests, r²SCAN's volumes for metals with moments on uranium, plutonium or americium ran from 6% too small to 15% too large. In our tests against measurement, r²SCAN bound U₂N₃ too strongly, by 0.12 to 0.15 eV per atom, though it had UN's formation energy right.", "The moments on uranium and plutonium are the spins alone, without the orbital moment, which opposes the spin and is usually as large or larger. The real moments on uranium and plutonium, and their order, may be quite different, and in many such metals they vanish. With five 5f electrons plutonium's real moment is about 1 μB at most, and with six it is zero, so a larger spin here doesn't mean a larger real moment.", "The fillings of the 5f orbitals in these states weren't compared, so some of the difference between them may not be a coupling of the spins.", "r²SCAN can give a metal moments that are too large, or that the real one lacks, and can choose the wrong order."], "caution": "Some of these results are doubtful; see the notes after them.", "values": {"magnetic_order": "antiferromagnetic", "kind_of_order_is_decided_in_this_method": true, "net_moment_μB_per_formula_unit": 0.0, "site_moments_μB": {"U": [1.02, -1.02], "Pu": [4.26, -4.26], "N1": [0.09, -0.09], "N2": [0.11, -0.11]}, "with_spin_orbit": {"sizes_of_spin_moments_μB": {"U": 0.11, "Pu": 4.0}}, "without_it_on_the_same_k_points": {"sizes_of_spin_moments_μB": {"U": 1.01, "Pu": 4.26}}, "list_of_orders": [{"order": "the ground state's order (spins opposed in none of the Pu–U pairs at 3.62 Å, none of the U–U pairs at 3.63 Å and all at 6.45 Å)", "energy_meV_per_magnetic_atom": -35}, {"order": "spins opposed in all of the Pu–U pairs at 3.62 Å, none of the U–U pairs at 3.63 Å and all at 6.45 Å (0.7 μB on U)", "energy_meV_per_magnetic_atom": -17.5}, {"order": "spins opposed in half of the Pu–U pairs at 3.62 Å, none of the U–U pairs at 3.63 Å and all at 6.45 Å", "energy_meV_per_magnetic_atom": -13.2}, {"order": "parallel spins", "energy_meV_per_magnetic_atom": 0}, {"order": "Pu opposed to U (spins opposed in all of the Pu–U pairs at 3.62 Å, none of the U–U pairs at 3.63 Å and none at 6.45 Å) (0.7 μB on U)", "energy_meV_per_magnetic_atom": 5.3}]}, "structure": {"cell": {"a": 6.285, "b": 3.632, "c": 6.45, "beta": 108.62}, "sites": [["Ac", "1a", 0, 0, 0], ["Ac", "1e", 0.5, 0.5, 0], ["U", "1f", 0, 0.5, 0.5], ["Pu", "1g", 0.5, 0, 0.5], ["N", "2m", 0.2142, 0, 0.6931], ["N", "2n", 0.2425, 0.5, 0.3013]], "relaxed_in": "r²SCAN", "starting_structure": "a calculated one from the Alexandria database"}, "ground_state": {"method": "r²SCAN", "program": "dft", "energy_above_hull_meV_per_atom": 7}, "notes_on_the_results": {"notes": ["By their coarse meshes of k-points, the list's energies can be several meV off.", "Spins are parallel out to 6.29 Å, and opposed in all of the Pu–Pu pairs at 6.45 Å and in all of the U–U pairs at 6.45 Å. The spins form alternating (001) layers, 6.1 Å apart.", "This is the lowest state found from 11 collinear starts. The list's distances and energies, per U or Pu atom, are from rougher runs with fewer k-points, on the structure relaxed from parallel spins. With the two compared states relaxed and with the full k-points, this state lies 35 meV per U or Pu atom below parallel spins. The list leaves out further states, from −10.6 up.", "DFT can miss strong correlation in the 5f bands of uranium and plutonium, so the real states at the Fermi level may be quite different."]}}